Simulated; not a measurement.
{"formula": "NH4Cl", "space_group": "P-43m", "property": "relaxed structure and ground state", "method": {"name": "PBE+D3", "program": "dft", "in_general": "The crystal is relaxed with density functional theory in a plane-wave PAW code, using PBE+D3, with spin. That is PBE, a GGA functional, with the D3(BJ) correction for dispersion forces. DFT starts from a learned potential's guess (PET-MAD or PET-OMat) where that lies near the starting structure, and from the starting structure too where the guess goes far. A few collinear magnetic orders are tried wherever a moment survives, and the relaxation keeps the starting symmetry unless such an order lowers it. All this is at 0 K, for perfectly ordered crystals, without zero-point energy, spin–orbit coupling or a Hubbard U.", "caveats": ["At room temperature it is cubic, with its NH₄ ions in two orientations at random. This is the cubic form that it takes when cold, in which they all have the same."]}, "structure": {"cell": {"a": 3.809}, "sites": [["N", "1a", 0, 0, 0], ["H", "4e", 0.1578, 0.1578, 0.1578], ["Cl", "1b", 0.5, 0.5, 0.5]], "relaxed_in": "PBE+D3", "starting_structure": "a calculated one from the Materials Project", "before_relaxation": {"space_group": "P-43m", "cell": {"a": 3.809}, "sites": [["N", "1a", 0, 0, 0], ["H", "4e", 0.1567, 0.1567, 0.1567], ["Cl", "1b", 0.5, 0.5, 0.5]]}}, "values": {"volume_Å3_per_atom": 9.21, "density_g_per_cm3": 1.61, "formation_energy_eV_per_atom": -0.68, "band_gap_eV": 5.18, "least_direct_gap_eV": 5.18, "magnetic_order": "none"}, "notes_on_the_results": {"notes": ["Relaxed NH₄Cl: space group P-43m, 6 atoms in the primitive cell, 9.21 Å³ per atom, 1.61 g/cm³", "Neighbours: N has 4 H at 1.04 Å. H has 1 N at 1.04 Å, and faces 1 Cl at 2.26 Å (N–H···Cl 180°). Cl has 4 H at 2.26 Å.", "The strongest bonds, judged by their lengths, form separate NH₄ groups and single Cl atoms, and the shortest contact between those is H–Cl at 2.26 Å. Between atoms other than H it is N–Cl at 3.30 Å.", "Formation energy: −0.680 eV per atom, from N₂ molecules, H₂ molecules and Cl₂ molecules.", "Magnetism: no moments survive from a start with parallel spins.", "Band gap (PBE+D3): 5.18 eV, direct, at Γ."]}, "run_times": {"this_calculation": ["PBE+D3 single point (6 atoms, 256 k-points, spin-polarised): 5 s on 4 vCPUs (Intel Xeon).", "PBE+D3 relaxation, 2 runs (6 atoms): 4 s (256 k-points, 6 steps) and 4 s (686 k-points, 2 steps) on 4 vCPUs (AMD EPYC).", "PBE+D3 single point with band energies, 2 runs (6 atoms, 256 k-points): 2 s (bands at 3 k-points) and 3 s (bands at 72 k-points) on 4 vCPUs (AMD EPYC).", "s-dftd3, D3 dispersion energies at several volumes (6 atoms): 1 s on 4 vCPUs (Intel Xeon).", "Together these used 76 vCPU-seconds."]}}